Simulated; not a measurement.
{"formula": "AgCoF4", "space_group": "P2_1/c", "property": "magnetic ground state among collinear orders", "method": {"name": "r²SCAN+U (U = 2.3 eV on Co)", "program": "dft", "known_error": "On oxides and halides with a U in our tests, it told rightly whether a magnet has a net moment or is an antiferromagnet in 158 of 184, missed measured ordered moments by 0.3 μB on average, and gave an order to 10 of 11 that really have none. Its competing phases and elements may have used any of our builds. Put on one zero, their energies agreed within 0.13 meV per atom in nine of ten, but about one magnetic run in fifty ended in another state."}, "notes": ["The moments are spins alone, and a site's is that within a sphere whose radius is about 0.4 of its atom's shortest bond.", "A label such as F1 counts that element's sites, in the structure's order.", "In our tests on five chlorides and bromides, the gap in r²SCAN with a U was up to 1.5 eV too narrow. We have tested no fluoride, whose gap may be several eV too narrow."], "caution": "Some of these results are doubtful; see the notes after them.", "values": {"magnetic_order": "antiferromagnetic", "kind_of_order_is_decided_in_this_method": true, "net_moment_μB_per_formula_unit": 0.0, "site_moments_μB": {"Ag": [0.04, -0.04], "Co": [3.03, -3.03], "F1": [0.14, -0.14]}, "list_of_orders": [{"order": "the ground state's order (spins opposed in all of the Co–Co pairs at 3.68 Å, none at 5.31 Å and none at 5.60 Å)", "energy_meV_per_magnetic_atom": -43}, {"order": "spins opposed in all of the Co–Co pairs at 3.68 Å, none at 5.31 Å and all at 5.60 Å", "energy_meV_per_magnetic_atom": -42}, {"order": "spins opposed in half of the Co–Co pairs at 3.68 Å, all at 5.31 Å and none at 5.60 Å", "energy_meV_per_magnetic_atom": -23}, {"order": "spins opposed in half of the Co–Co pairs at 3.68 Å, all at 5.31 Å and all at 5.60 Å", "energy_meV_per_magnetic_atom": -23}, {"order": "parallel spins", "energy_meV_per_magnetic_atom": 0}]}, "structure": {"cell": {"a": 5.602, "b": 5.095, "c": 5.339, "beta": 97.43}, "sites": [["Ag", "2a", 0, 0, 0], ["Co", "2d", 0.5, 0, 0.5], ["F", "4e", 0.1949, 0.1309, 0.4098], ["F", "4e", 0.3909, 0.6904, 0.2875]], "relaxed_in": "r²SCAN+U (U = 2.3 eV on Co)", "starting_structure": "a guess, made by putting other elements into another crystal's structure, and relaxing or resizing it with learned potentials"}, "ground_state": {"method": "r²SCAN+U", "program": "dft", "energy_above_hull_meV_per_atom": 0}, "notes_on_the_results": {"notes": ["By their coarse meshes of k-points, the list's energies can be several meV off.", "The crystal's relaxation began in space group P-1 with 12 atoms in the primitive cell, and ended within 0.03 Å of the higher symmetry of space group P2_1/c.", "Spins are opposed in all of the Co–Co pairs at 3.69 Å and in none at 5.09 Å. The spins form alternating (001) layers, 2.6 Å apart.", "This is the lowest state found from 16 collinear starts. The list's distances and energies, per Co, are from rougher runs with fewer k-points, on the structure relaxed from parallel spins. With the two compared states relaxed and with the full k-points, this state lies 47 meV per Co below parallel spins. The list leaves out further states, from −23 up.", "The electrons with a U may settle in several states, and this is the lowest that a search found in this cell."]}}